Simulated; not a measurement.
{"formula": "CaH2P2O7", "space_group": "C2/c", "property": "Seebeck coefficient against doping and temperature", "of": {"carriers": "electrons"}, "method": {"name": "Boltzmann equation at a constant relaxation time, on HSE06's bands with spin–orbit coupling, as our own script fitted them to its levels and r²SCAN's", "program": "The DFT code and BoltzTraP2 26.3.1", "known_error": "In our only tests with gaps over 1 eV in r²SCAN, on three oxides and TiCoSb, whose gaps reach 2.2 eV, it fell short of all 14 measured coefficients, typically by a third. Our checks add no k-points between the lines that a note describes, so a value can occasionally be off by several times what they show, above all where many bands cross near an edge, as in a supercell."}, "notes": ["Each mass is that of one parabolic band with as many electrons and the same conductivity or Seebeck coefficient.", "The values without an axis are for grains of all orientations side by side. In so low a symmetry the axes are the conductivity's principal ones, which are found anew at each doping and temperature.", "While one sign of carrier conducts, the coefficient depends on how the relaxation time changes with energy, and not on its length. The second set of values has scattering in proportion to the density of states, which in doped crystals missed measurements by more, nearly always falling short, and sometimes had the wrong sign.", "The highest power factor is sought among the dopings of 10¹⁷ to 10²¹ per cm³ that give the coefficient the carriers' own sign, and leave the Fermi level within 0.5 eV of the gap.", "Doping only moves the Fermi level in the static crystal's bands, which is crude at 10²¹ per cm³. Phonon drag and polarons are left out, and whether the crystal can be so doped or so heated isn't calculated.", "The remaining notes are on the crystal's structure and ground state.", "The gap in r²SCAN is typically 20 to 30% too narrow, by our tests."], "caution": "Some of these results are doubtful; see the notes after them.", "structure": {"cell": {"a": 7.355, "b": 8.094, "c": 9.81, "beta": 100.97}, "sites": [["Ca", "4a", 0, 0, 0], ["H", "8f", 0.2138, 0.293, 0.1509], ["P", "8f", 0.1643, 0.3849, 0.6907], ["O", "4e", 0, 0.5252, 0.25], ["O", "8f", 0.0918, 0.24, 0.6049], ["O", "8f", 0.1949, 0.1728, 0.174], ["O", "8f", 0.2433, 0.0206, 0.8755]], "relaxed_in": "r²SCAN", "starting_structure": "a calculated one from the Materials Project"}, "values": {"net_doping_per_cm3": [1e+18, 1e+19, 1e+20, 1e+21], "seebeck_coefficient_microvolt_per_K": {"300 K": [-410, -218, -71, null], "600 K": [-500, -304, -128, null], "900 K": [-553, -356, -171, null]}, "seebeck_coefficient_with_scattering_by_density_of_states_microvolt_per_K": {"300 K": [-365, -178, -47, null], "600 K": [-454, -259, -93, null], "900 K": [-505, -309, -130, null]}, "seebeck_coefficient_by_axis_microvolt_per_K": {"best conducting": {"300 K": [-410, -218, -71, null], "600 K": [-500, -304, -128, null], "900 K": [-553, -356, -171, null]}, "second": {"300 K": [-410, -218, -71, null], "600 K": [-500, -304, -128, null], "900 K": [-553, -356, -171, null]}, "third": {"300 K": [-410, -218, -71, null], "600 K": [-500, -304, -128, null], "900 K": [-554, -357, -172, null]}}, "conductivity_over_relaxation_time_1e18_per_ohm_m_s": {"300 K": [0.053, 0.53, 5.2, null], "600 K": [0.052, 0.52, 5.1, null], "900 K": [0.051, 0.51, 5.0, null]}, "conductivity_over_relaxation_time_by_axis_1e18_per_ohm_m_s": {"best conducting": {"300 K": [0.055, 0.54, 5.3, null], "600 K": [0.053, 0.53, 5.2, null], "900 K": [0.052, 0.52, 5.1, null]}, "second": {"300 K": [0.053, 0.53, 5.1, null], "600 K": [0.052, 0.52, 5.1, null], "900 K": [0.051, 0.51, 5.0, null]}, "third": {"300 K": [0.053, 0.52, 5.1, null], "600 K": [0.051, 0.51, 5.0, null], "900 K": [0.05, 0.5, 5.0, null]}}, "fermi_level_above_the_conduction_band_bottom_eV": {"300 K": [-0.06, 0.01, 0.14, null], "600 K": [-0.17, -0.04, 0.13, null], "900 K": [-0.3, -0.12, 0.1, null]}, "conductivity_mass_in_electron_masses": {"300 K": [0.53, 0.53, 0.55, null], "600 K": [0.54, 0.54, 0.55, null], "900 K": [0.55, 0.55, 0.56, null]}, "seebeck_mass_in_electron_masses": {"300 K": [0.52, 0.52, 0.53, null], "600 K": [0.53, 0.53, 0.53, null], "900 K": [0.53, 0.53, 0.53, null]}, "highest_power_factor_over_relaxation_time_1e10_W_per_m_K2_s": {"300 K": 3.0, "600 K": 8.4, "900 K": 15}, "doping_at_that_power_factor_per_cm3": {"300 K": 3e+19, "600 K": 1e+20, "900 K": 2e+20}, "seebeck_coefficient_at_that_power_factor_microvolt_per_K": {"300 K": -130, "600 K": -131, "900 K": -132}, "gap_of_these_bands_eV": 7.7}, "ground_state": {"method": "r²SCAN", "program": "dft", "energy_above_hull_meV_per_atom": 0, "magnetic_order": "none"}, "notes_on_the_results": {"notes": ["The bands are r²SCAN's, corrected by a fit to HSE06's own levels at 37 k-points. Near the edges the fit misses a point that is left out of it by about 2 meV, on average.", "The bands have a gap of 7.70 eV, against a gap of 6.53 eV in r²SCAN with spin–orbit coupling.", "Within 0.3 eV of their bottom, the conduction bands have minima at Γ (one valley).", "The sums count the calculated bands' states within 1.2 eV of the band edges, with BoltzTraP2's limit on the Fermi function's argument (fd._FD_XMAX) set to 60. For the second set, our script finds the mean squared velocity at each energy in bins of 0.005 meV, on up to eight randomly shifted k-meshes.", "BoltzTraP2 interpolated the bands from 958 k-points that symmetry leaves distinct, and misses further points near the edges by about 1 meV. The crystal's lattice planes lie up to 9.6 Å apart, so each k-point near a band edge was put on a line of 16 across the zone, at right angles to those planes. As a check, the sums were repeated with lines of half as many, and with a Fourier series that is smoother from one line to the next, each time with other random shifts. That changes the given tables of Seebeck coefficients and conductivities by 2% or less, with a coefficient's size taken as at least 86 μV/K and at most 500.", "A null Seebeck coefficient at one doping is where the Fermi level would lie over 0.5 eV beyond the gap, which wasn't calculated."]}, "run_times": {"this_property": ["r²SCAN+SOC single point with band energies, 6 runs (24 atoms, 30 k-points): from 12 s (bands at 5 k-points) to 42 s (bands at 80 k-points) on 16 vCPUs (AMD EPYC), summing to 2.7 min.", "Gaussian-process model of a hybrid's correction to the bands, 3 runs: 2 s each on 4 vCPUs (Intel Xeon), summing to 6 s.", "HSE06+SOC single point with band energies, 2 runs (24 atoms, 16 k-points, light settings): 1.9 min (bands at 12 k-points) and 2.2 min (bands at 18 k-points) on 16 vCPUs (AMD EPYC).", "r²SCAN+SOC single point with band energies, 7 runs (24 atoms, 30 k-points): from 46 s to 2.1 min (both of those: bands at 108 k-points) on 16 vCPUs (Intel Xeon), summing to 11 min.", "BoltzTraP2, band interpolation and Boltzmann transport, 3 runs (24 atoms, 14 bands): from 37 s (483 irreducible k-points) to 49 s (958 irreducible k-points) on 4 vCPUs (AMD EPYC), summing to 2.2 min.", "BoltzTraP2, band interpolation and search for valleys (24 atoms, 14 bands, 209 irreducible k-points): 4 s on 4 vCPUs (AMD EPYC).", "Together these used 4.8 vCPU-hours."]}}